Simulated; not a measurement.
{"formula": "SnTa2O6", "space_group": "C2/c", "property": "second-order optical susceptibility", "method": {"name": "the symmetry of the structure as r²SCAN relaxed it, within 0.03 Å", "program": "dft", "known_error": "It is exact for that structure, but the relaxation can lose a weak distortion, and can't find one that the starting structure's symmetry forbids."}, "notes": ["The values leave out spin–orbit coupling.", "The remaining notes are on the crystal's structure and ground state.", "The gap in r²SCAN is typically 20 to 30% too narrow, by our tests."], "values": {"powder_d_pm_per_V": 0.0, "largest_d_with_pump_and_harmonic_polarised_alike_pm_per_V": 0.0}, "structure": {"cell": {"a": 17.264, "b": 4.87, "c": 5.556, "beta": 91.38}, "sites": [["Sn", "4e", 0, 0.2289, 0.25], ["Ta", "8f", 0.1699, 0.2434, 0.6635], ["O", "8f", 0.073, 0.08, 0.5945], ["O", "8f", 0.1442, 0.4594, 0.9279], ["O", "8f", 0.2188, 0.062, 0.3515]], "relaxed_in": "r²SCAN", "starting_structure": "a calculated one from the Materials Project"}, "ground_state": {"method": "r²SCAN", "program": "dft", "energy_above_hull_meV_per_atom": 0, "magnetic_order": "none"}, "notes_on_the_results": {"notes": ["It is zero, since the crystal has an inversion centre.", "The remaining notes are on the crystal's structure and ground state.", "The crystal's relaxation began in space group Cc with 18 atoms in the primitive cell, and ended within 0.03 Å of the higher symmetry of space group C2/c."]}}